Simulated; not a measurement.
{"formula": "Zn2HfO4", "space_group": "C2/m", "property": "band gap under pressure", "method": {"name": "r²SCAN, from cells of slightly less and more volume with the shape and atoms relaxed, at 0 K", "program": "dft", "known_error": "In our tests of r²SCAN on nine mostly stiff crystals without moments, the gap's dE/d ln V was on average 1.0 eV from the measured one and its dE/dP 7 meV per GPa, though a soft crystal's error per GPa can be many times that."}, "notes": ["The slopes leave out spin–orbit coupling, which can change them.", "The remaining notes are on the crystal's structure and ground state.", "The gap in r²SCAN is typically 20 to 30% too narrow, by our tests."], "values": {"gap_slope_with_pressure_meV_per_GPa": 16.4, "gap_slope_with_log_volume_eV": -1.39, "least_direct_gap_slope_with_log_volume_eV": -1.39, "hydrostatic_bulk_modulus_GPa": 84.8}, "structure": {"cell": {"a": 11.036, "b": 3.248, "c": 5.208, "beta": 107.43}, "sites": [["Zn", "4i", 0.3345, 0, 0.4068], ["Hf", "2a", 0, 0, 0], ["O", "4i", 0.1448, 0, 0.3671], ["O", "4i", 0.4151, 0, 0.1344]], "relaxed_in": "r²SCAN", "starting_structure": "a calculated one from the Alexandria database"}, "ground_state": {"method": "r²SCAN", "program": "dft", "energy_above_hull_meV_per_atom": 68, "band_gap_eV": 3.32, "band_gap_with_spin_orbit_eV": 3.32, "magnetic_order": "none"}, "notes_on_the_results": {"notes": ["With 2% less and more volume (steps of 0.02 in ln V), and the shape and atoms relaxed, the pressure changes by +1.37 and −2.02 GPa, which is a bulk modulus of 84.8 GPa. Each 1% of volume changes a by 0.76%, b by 0.17% and c by −0.10%, and the angles too.", "The r²SCAN gap changes by +31 meV when squeezed and by −24 meV when stretched, so dE/d ln V is −1.39 eV and dE/dP is 16.4 meV per GPa.", "The gap stays direct, so the least direct gap has nearly the same slope."]}, "run_times": {"this_property": ["r²SCAN relaxation in a fixed cell, 9 runs (7 atoms, 432 k-points): from 8 s (2 steps) to 16 s (5 steps) on 16 vCPUs (AMD EPYC), summing to 1.7 min.", "r²SCAN single point with band energies, 3 runs (7 atoms, 120 k-points, bands at 100 k-points): 11 s each on 4 vCPUs (AMD EPYC), summing to 33 s.", "Together these used 29 vCPU-minutes."]}}